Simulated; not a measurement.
{"formula": "Ta8Au", "space_group": "I4/mmm", "property": "orbital make-up of the electronic states", "method": {"name": "r²SCAN, with Löwdin's projections of the states", "program": "our DFT code", "known_error": "In our tests on 61 crystals, our DFT code and VASP agreed within 0.05 eV on a centre and 1 point on a share nine times in ten, but another choice of orbitals often changes a share by 10 to 60% of itself, and typically moves a centre by 0.1 eV, or by 0.3 for an early metal's d and 0.7 for a metal's p."}, "notes": ["Our DFT code projects the states on free atoms' orbitals, made orthogonal by Löwdin's method, and our own script averages over energy, so counts and shares are approximate.", "A shell's centre is the mean energy of the middle 80% of its filled states, over all its element's atoms, and its marks are the means around their 10% and 90% points. Its count includes its share of the bonds, so a formally empty shell has one too.", "Energies are from the Fermi level, and states are counted down to −12 eV, or −17 for Ta 5d. A shell may have gaps between its marks, so its centre is a mean and needn't be a level. Weight in a distant band can pull a mark far out, and the centre too.", "Densities of states are of both spins, and are converged to about 5%, except beside narrow peaks and in dips. Those at the Fermi level are averaged over about 0.1 eV, so beside a steep edge they take in its tail.", "The rest of the states lies in shells that aren't named, such as most elements' outer s, or in no orbital, as between the atoms. Most metals' empty p shells aren't projected on, so their neighbours' counts and shares take in part of that weight.", "These states are calculated without spin–orbit coupling, which would split Au 5d and Ta 5d."], "structure": {"cell": {"a": 9.666, "c": 3.445}, "sites": [["Ta", "8h", 0.3315, 0.3315, 0], ["Ta", "8i", 0.3322, 0, 0], ["Au", "2a", 0, 0, 0]], "relaxed_in": "r²SCAN", "starting_structure": "a calculated one from the Alexandria database"}, "values": {"filled_shells": {"Ta 5d": {"electrons_per_atom": 4.0, "centre_eV": -1.93, "lower_mark_eV": -4.4, "upper_mark_eV": -0.5}, "Au 5d": {"electrons_per_atom": 9.4, "centre_eV": -5.74, "lower_mark_eV": -6.3, "upper_mark_eV": -3.7}}, "states_at_the_fermi_level_per_eV_per_atom": 0.69, "mean_states_per_eV_per_atom_in_ranges_from_the_fermi_level": {"−1.5 to 0 eV": 1.19, "−0.3 to 0 eV": 0.78, "0 to 0.3 eV": 0.71, "0 to 1.5 eV": 0.67}, "shares_at_the_fermi_level_percent": {"Ta 5d": 78, "Au 5d": 2, "the rest": 20}, "states_at_the_fermi_level_per_eV_per_atom_of_its_element": {"Ta 5d": 0.6, "Au 5d": 0.1}}, "ground_state": {"method": "r²SCAN", "program": "our DFT code", "energy_above_hull_meV_per_atom": 0, "magnetic_order": "none"}, "notes_on_the_results": {"notes": ["Within 1.5 eV of the Fermi level the density of states, per eV and atom and averaged over about 0.1 eV, is highest (1.37) at −0.55 eV. It stays above half of that from −2.12 to +0.03 eV. Within 1.5 eV of the Fermi level it is lowest (0.47) at +0.95 eV."]}, "run_times": {"this_property": ["Our DFT code, r²SCAN single point with density of states (9 atoms, 11×11×11 k-mesh, 20×20×20 k-mesh for the density of states): 36 s on 16 vCPUs (AMD EPYC)."]}}